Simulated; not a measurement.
{"formula": "SrPd2P2", "space_group": "P4/mmm", "property": "electric field gradients and quadrupole couplings", "method": {"name": "r²SCAN", "program": "dft", "known_error": "In our tests on 74 crystals, 83 quadrupole couplings of various elements lay typically 10% from the measured ones, and within 25% four times in five, though small ones can be far off."}, "notes": ["The gradients are for atoms at rest. Vzz is the tensor's principal value of largest size. A coupling is the size of eQVzz/h, for the isotope's tabulated quadrupole moment Q (Stone, IAEA, INDC(NDS)-0833, 2021)."], "caution": "Some of these results are doubtful; see the notes after them.", "values": {"sites": {"Sr": {"Vzz_1e21_V_per_m2": -2.01, "asymmetry": 0.0, "Vzz_axis": "along c", "isotope": "87Sr", "quadrupole_coupling_size_MHz": 14.8, "highest_NQR_line_MHz": 2.47}, "Pd": {"Vzz_1e21_V_per_m2": null}, "P": {"Vzz_1e21_V_per_m2": 7.52, "asymmetry": 0.0}}}, "structure": {"cell": {"a": 4.202, "c": 5.063}, "sites": [["Sr", "1a", 0, 0, 0], ["Pd", "2e", 0, 0.5, 0.5], ["P", "2h", 0.5, 0.5, 0.227]], "relaxed_in": "r²SCAN", "starting_structure": "a calculated one from the Alexandria database"}, "ground_state": {"method": "r²SCAN", "program": "dft", "energy_above_hull_meV_per_atom": 27, "magnetic_order": "none"}, "notes_on_the_results": {"notes": ["In 10²¹ V/m², Vzz comes out as +4.57 (asymmetry 0.12) at Pd. That isn't given as a value, since it's what is left of large parts that cancel, on which our codes have disagreed.", "At P, a coarser mesh of k-points may change the gradient by up to a quarter, or by 0.04 × 10²¹ V/m² where it is small.", "The remaining notes are on the crystal's structure and ground state.", "Another structure of this formula, a measured one (COD 1538576) in space group I4/mmm, lies 21 meV per atom below the crystal."]}, "run_times": {"this_property": ["r²SCAN single point with electric field gradients, 2 runs (5 atoms): 10 s (2,048 k-points) and 20 s (4,312 k-points) on 4 vCPUs (AMD EPYC)."]}}